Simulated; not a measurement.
{"formula": "KRh(SO4)2", "space_group": "C2/m", "property": "orbital make-up of the electronic states", "method": {"name": "r²SCAN, with Löwdin's projections of the states", "program": "our DFT code", "known_error": "In our tests on 61 crystals, our DFT code and VASP agreed within 0.05 eV on a centre and 1 point on a share nine times in ten, but another choice of orbitals often changes a share by 10 to 60% of itself, and typically moves a centre by 0.1 eV, or by 0.3 for an early metal's d and 0.7 for a metal's p."}, "notes": ["Our DFT code projects the states on free atoms' orbitals, made orthogonal by Löwdin's method, and our own script averages over energy, so counts and shares are approximate.", "A shell's centre is the mean energy of the middle 80% of its filled states, over all its element's atoms, and its marks are the means around their 10% and 90% points. Its count includes its share of the bonds, so a formally empty shell has one too.", "What a shell has below the lowest energy that is counted, as in the 2s bands of N, O and F, is left out, so its count can be short.", "Energies are from the valence-band top, and states are counted down to −12 eV, or −17 for K 3p. A shell may have gaps between its marks, so its centre is a mean and needn't be a level. Weight in a distant band can pull a mark far out, and the centre too.", "The shares of the highest filled and the lowest empty state are means over any states that are degenerate with them. Those within 0.3 eV can differ, since a flatter band nearby can outweigh that state.", "The rest of the states lies in shells that aren't named, such as most elements' outer s, or in no orbital, as between the atoms. Most metals' empty p shells aren't projected on, so their neighbours' counts and shares take in part of that weight.", "The remaining notes are on the crystal's structure and ground state.", "In our tests on compounds of Rh, Ir, Pd, Pt or Au with oxygen or a halogen, the gap in r²SCAN was typically 30 to 50% narrower than HSE06's, which may itself be too wide."], "structure": {"cell": {"a": 7.977, "b": 5.181, "c": 7.874, "beta": 96.44}, "sites": [["K", "2a", 0, 0, 0], ["Rh", "2c", 0, 0, 0.5], ["S", "4i", 0.3783, 0, 0.6963], ["O", "4i", 0.2544, 0, 0.5418], ["O", "4i", 0.3109, 0, 0.8591], ["O", "8j", 0.0107, 0.2659, 0.3111]], "relaxed_in": "r²SCAN", "starting_structure": "a calculated one, made by putting other elements into a structure from the Materials Project or the Crystallography Open Database and relaxing it with the learned potential PET-OMat"}, "values": {"filled_shells": {"K 3p": {"electrons_per_atom": 6.0, "centre_eV": -11.85, "lower_mark_eV": -11.9, "upper_mark_eV": -11.7}, "Rh 4d": {"electrons_per_atom": 7.3, "centre_eV": -2.14, "lower_mark_eV": -7.0, "upper_mark_eV": -0.2}, "S 3p": {"electrons_per_atom": 1.2, "centre_eV": -7.43, "lower_mark_eV": -8.6, "upper_mark_eV": -4.0}, "O 2p": {"electrons_per_atom": 4.9, "centre_eV": -4.28, "lower_mark_eV": -8.5, "upper_mark_eV": -1.6}}, "shares_within_0.3_eV_of_the_valence_band_top_percent": {"Rh 4d": 55, "O 2p": 44, "the rest": 1}, "shares_within_0.3_eV_of_the_conduction_band_bottom_percent": {"Rh 4d": 62, "O 2p": 22, "S 3p": 4, "the rest": 12}, "shares_of_the_highest_filled_state_percent": {"Rh 4d": 55, "O 2p": 44, "the rest": 1}, "shares_of_the_lowest_empty_state_percent": {"Rh 4d": 63, "O 2p": 21, "S 3p": 4, "the rest": 13}}, "ground_state": {"method": "r²SCAN", "program": "our DFT code", "energy_above_hull_meV_per_atom": 0, "magnetic_order": "none"}, "notes_on_the_results": {"notes": ["The highest energy at which K 3p holds most of the states is −11.80 eV, and the next band begins 0.55 eV above that."]}, "run_times": {"this_property": ["Our DFT code, r²SCAN single point with density of states (12 atoms, 144 k-points, 1,183-point k-mesh for the density of states): 14 s on 16 vCPUs (Intel Xeon)."]}}